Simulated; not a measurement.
{"subject": "A step of wet etching: the Si–O bond of Si(CH=CH₂)(OH)₂–OSiH₃, attacked in water by H₃PO₄, with 3 further water molecules", "context": "The cluster is a free molecule that stands for one site of a low-k film or a silane's monolayer, with no lattice to hold it. The etchant is met in hot phosphoric acid. Clusters and etchants are crossed systematically, so this needn't be a workable etch, and one step's rate isn't a film's etch rate.", "cluster_smiles": "C=C[Si:1](O)(O)[O:2][SiH3]", "etchant_smiles": "[OH:3]P(O)(O)=O", "numbered_atoms": "1 is the centre, 2 leaves it, and 3 or an atom like it attacks. Protons on N, O, S and halogens are free to move, so the names are of the starting forms.", "total_charge": 0, "method": {"search": "A learned potential (OrbMol-v2), with a correction for the solvent that we fitted to DFT, searched at random for the complexes, intermediates and saddles, with protons passing directly or by way of the other molecules. It kept only paths on which the named etchant breaks the named bond, though a water may bind the centre too, and which leave the cluster's other bonds whole. So an attack by another of the molecules, on another bond or on a capping group may be faster. Most of that search ran on a quicker network that we taught to copy the potential, which then refined the lowest. All structures are closed shells, so no path by way of radicals, or of the solid's own electrons and holes, was searched.", "structures_and_vibrations": "B3LYP-D4 in PySCF, in a C-PCM continuum of water with SMD's radii (but at least 2 Å for metals), then converged the lowest candidates, followed each saddle downhill to both its ends by relaxations in short steps, and gave the vibrations, by differences of its forces. Its basis is def2-SVP on H to F, and def2-TZVP on heavier atoms without the main groups' f functions, with diffuse functions on N, chalcogens and halogens. Every structure, vibration and energy here is from DFT or beyond. ", "energies": "Final energies are single points by PySCF, in the def2-TZVPD basis with density fitting, in SMD's continuum of water at 25 °C, with SMD18's radii for Br and I and at least 2 Å for each metal. Elements past Kr have def2's scalar-relativistic core potentials, and there is no other relativity, no spin–orbit coupling and no counterpoise correction. The second continuum is C-PCM, with 1.2 times the van der Waals radii (1.32 Å for H, and at least 2.4 Å for metals) and no surface tensions. The values in a vacuum are on the same structures. There most ions with two or more negative charges don't bind their last electrons, which only the basis holds in. CCSD(T) is a composite estimate of its basis limit in a vacuum, with ωB97M-V's solvation energy added: Hartree–Fock in quadruple zeta, MP2's correlation extrapolated from triple and quadruple zeta (both by PySCF), and Psi4's DLPNO-CCSD(T) less its local MP2 in triple zeta, with its normal cut-offs, but for a tight one on pairs and looser ones on triples. The bases are jun-cc-pV(n+d)Z for H, B to F and Al to Cl, cc-pwCVnZ for the d block, and aug-cc-pwCVnZ less its highest diffuse shell for the heavier p block, with core potentials from Cu on. The d block's outer cores and the heavier p block's d shells are correlated, and other cores are frozen. On 14 small reactions of ours, the local approximation was 0.014 eV (0.6% of their mean size) from canonical CCSD(T) on average, and at most 0.04 eV (3%), and bound every complex a little too weakly.", "charges_and_bond_orders": "Charges, Wiberg's bond orders (both in intrinsic atomic orbitals) and frontier levels are ωB97M-V's in SMD. Atoms are numbered by their lines in that point's own structure, and angles are in degrees.", "free_energies": "A free energy adds to each method's energy the zero-point and thermal terms of a rigid rotor and harmonic oscillator, with Grimme's free-rotor entropy for soft modes, at 1 mol/L. Each state is the lowest arrangement that was found for it, with no symmetry number or entropy of conformers, so values are for one bond. Changes of conformer and of hydrogen bonds, the moves of protons away from an intermediate's centre or within the reactants' and products' complexes, and a metal's uptake of water are all taken to be fast.", "barriers_and_rates": "The barrier is the largest rise in free energy along the path, from the separate reactants, their complex, or any intermediate that is reached before that rise's top. B3LYP-D4, with estimated thermal terms, judges which minima off the path are so reached. But where such a minimum seemed deep enough to raise the barrier, and its way in lay within about 30 kJ/mol of that top, ωB97M-V at 25 °C settles it for all methods. Every method's barrier is along the path that is lowest by ωB97M-V, which needn't be its own lowest. Rates are Eyring's, with no tunnelling or recrossing. The continuum is that of pure water at 25 °C at every temperature, which is a rough stand-in for a hot or concentrated bath, and its own entropy is counted in the energy. Bringing molecules together costs a gas's entropy here, so a barrier from the separate reactants probably grows too fast with temperature, by roughly 15 kJ/mol in 100 K, and these rates give no reliable activation energy."}, "known_errors": "These calculations missed their check against measurements, in every method. On 31 measured rates of molecules in water, ωB97M-V's barriers are 13 kJ/mol (17%) off on average, which is over a hundredfold in rate. It orders 49 of 53 clearly different pairs of molecules' rates rightly, but its differences are about as far off as the measured ones are large. Against 19 etch rates of Si, Ge and their compounds, each taken as one site's barrier, it's 27 kJ/mol (30%) off, and orders only 16 of 21 clear pairs rightly, so it doesn't predict selectivities. Its 22 activation energies are 30 kJ/mol (51%) too low on average. No molecule tested an oxidation, fluoride's attack on Si, or any bond of Si or Ge but Si–O, and nothing tested HfO₂, ZrO₂, a low-k film or any III–V compound but AlN. For Si–O bonds, ωB97M-V's barriers are 13 kJ/mol (19%) too high on average for four methylsiloxanes with H₃O⁺ and OH⁻, but 30 (30%) too low against six etch rates of silica. In our own tests, three new searches in place of the one, with an earlier and less thorough way of following them up, moved 102 barriers by 4 kJ/mol (6%) on average, 13 of them by over 10, and by at most 26. Converging and vibrating the structures again in a triple-zeta basis on every atom moved 21 smaller cases' barriers by 1.2 kJ/mol (1.4%) on average, and by at most 4. The forces leave out the grid's response. Adding it, on a finer grid, moved 34 structures' free energies by 0.3 kJ/mol on average (0.4% of a typical barrier), and by at most 3.", "separate_reactants": {"about": "The zero of every level is the cluster alone at 1 mol/L, and the etchant together with its waters at 1 mol/L, each in the continuum.", "cluster": {"centre": "Si3", "centre's_charge": 1.85, "centre's_neighbours": [{"atoms": "Si3–O6", "group": "O(Si), which leaves", "length_ang": 1.632, "bond_order": 0.72, "charge": -1.02, "hydrogen_bonds_accepted": 0}, {"atoms": "Si3–C2", "group": "CH(C)", "length_ang": 1.841, "bond_order": 0.78, "charge": -0.62, "angle_from_the_leaving_atom": 110}, {"atoms": "Si3–O4", "group": "OH", "length_ang": 1.647, "bond_order": 0.74, "charge": -0.91, "hydrogen_bonds_accepted": 0, "angle_from_the_leaving_atom": 108}, {"atoms": "Si3–O5", "group": "OH", "length_ang": 1.642, "bond_order": 0.76, "charge": -0.91, "hydrogen_bonds_accepted": 0, "angle_from_the_leaving_atom": 112}], "highest_filled_eV": -10.318, "lowest_empty_eV": 0.797}, "etchant_with_its_waters": {"molecules": "H₃PO₄ + 3 H₂O", "highest_filled_eV": -11.023, "imaginary_modes_counted_as_real_per_cm": ["14i"]}}, "mechanism": "associative: the centre takes a new group, and the bond breaks afterwards", "lowest_path_found": [{"point": "the reactants' complex", "molecules": "Si₂C₂H₈O₃ + H₃PO₄ + 3 H₂O", "free_energy_at_25_C_kJ_per_mol": {"ωB97M-V": 21.4, "PBE0-D3(BJ)": 12.9, "r²SCAN-D4": 12.9, "LC-ωPBE-D3(BJ)": 20.5, "ωB97M-V in C-PCM": 14.9}, "energy_without_thermal_terms_by_ωB97M-V_kJ_per_mol": -48.6, "centre": "Si3", "centre's_charge": 1.82, "centre's_neighbours": [{"atoms": "Si3–O6", "group": "O(Si), which leaves", "length_ang": 1.631, "bond_order": 0.72, "charge": -1.01, "hydrogen_bonds_accepted": 0}, {"atoms": "Si3–C2", "group": "CH(C)", "length_ang": 1.843, "bond_order": 0.78, "charge": -0.61, "angle_from_the_leaving_atom": 110}, {"atoms": "Si3–O4", "group": "OH", "length_ang": 1.633, "bond_order": 0.79, "charge": -0.92, "hydrogen_bonds_accepted": 0, "angle_from_the_leaving_atom": 111}, {"atoms": "Si3–O5", "group": "OH", "length_ang": 1.656, "bond_order": 0.71, "charge": -0.89, "hydrogen_bonds_accepted": 1, "angle_from_the_leaving_atom": 105}]}, {"point": "saddle 1", "what": "Between the two ends of its descents, Si3–O8 forms.", "unstable_mode_per_cm": "54i", "that_mode_mostly_changes": ["Si3–O8"], "free_energy_at_25_C_kJ_per_mol": {"ωB97M-V": 58.3, "PBE0-D3(BJ)": 55.2, "r²SCAN-D4": 50.8, "LC-ωPBE-D3(BJ)": 58.1, "ωB97M-V in C-PCM": 50.0}, "energy_without_thermal_terms_by_ωB97M-V_kJ_per_mol": -11.7, "centre": "Si3", "centre's_charge": 1.77, "centre's_neighbours": [{"atoms": "Si3–O6", "group": "O(Si), which leaves", "length_ang": 1.706, "bond_order": 0.62, "charge": -1.03, "hydrogen_bonds_accepted": 0}, {"atoms": "Si3–C2", "group": "CH(C)", "length_ang": 1.857, "bond_order": 0.77, "charge": -0.6, "angle_from_the_leaving_atom": 98}, {"atoms": "Si3–O4", "group": "OH", "length_ang": 1.676, "bond_order": 0.7, "charge": -0.86, "hydrogen_bonds_accepted": 1, "angle_from_the_leaving_atom": 95}, {"atoms": "Si3–O5", "group": "OH", "length_ang": 1.685, "bond_order": 0.68, "charge": -0.85, "hydrogen_bonds_accepted": 1, "angle_from_the_leaving_atom": 96}, {"atoms": "Si3–O8", "group": "O(P)", "length_ang": 2.099, "bond_order": 0.29, "charge": -0.97, "hydrogen_bonds_accepted": 1, "angle_from_the_leaving_atom": 175}]}, {"point": "intermediate 1", "what": "an adduct", "molecules": "Si₂C₂H₁₁PO₇ + 3 H₂O", "free_energy_at_25_C_kJ_per_mol": {"ωB97M-V": 54.3, "PBE0-D3(BJ)": 50.7, "r²SCAN-D4": 46.4, "LC-ωPBE-D3(BJ)": 53.6, "ωB97M-V in C-PCM": 46.9}, "energy_without_thermal_terms_by_ωB97M-V_kJ_per_mol": -13.8, "centre": "Si3", "centre's_charge": 1.77, "centre's_neighbours": [{"atoms": "Si3–O6", "group": "O(Si), which leaves", "length_ang": 1.712, "bond_order": 0.61, "charge": -1.03, "hydrogen_bonds_accepted": 0}, {"atoms": "Si3–C2", "group": "CH(C)", "length_ang": 1.86, "bond_order": 0.77, "charge": -0.6, "angle_from_the_leaving_atom": 98}, {"atoms": "Si3–O4", "group": "OH", "length_ang": 1.678, "bond_order": 0.7, "charge": -0.86, "hydrogen_bonds_accepted": 1, "angle_from_the_leaving_atom": 95}, {"atoms": "Si3–O5", "group": "OH", "length_ang": 1.688, "bond_order": 0.68, "charge": -0.85, "hydrogen_bonds_accepted": 1, "angle_from_the_leaving_atom": 95}, {"atoms": "Si3–O8", "group": "O(P)", "length_ang": 2.058, "bond_order": 0.31, "charge": -0.97, "hydrogen_bonds_accepted": 1, "angle_from_the_leaving_atom": 175}]}, {"point": "saddle 2", "what": "Between the two ends of its descents, H27 moves from O13 to O6.", "unstable_mode_per_cm": "408i", "that_mode_mostly_changes": ["O6–H27", "O13–H27"], "free_energy_at_25_C_kJ_per_mol": {"ωB97M-V": 85.0, "PBE0-D3(BJ)": 78.8, "r²SCAN-D4": 72.2, "LC-ωPBE-D3(BJ)": 80.7, "ωB97M-V in C-PCM": 83.1}, "energy_without_thermal_terms_by_ωB97M-V_kJ_per_mol": 12.4, "centre": "Si3", "centre's_charge": 1.75, "centre's_neighbours": [{"atoms": "Si3–O6", "group": "O(Si), which leaves", "length_ang": 1.842, "bond_order": 0.45, "charge": -0.93, "hydrogen_bonds_accepted": 1}, {"atoms": "Si3–C2", "group": "CH(C)", "length_ang": 1.869, "bond_order": 0.77, "charge": -0.6, "angle_from_the_leaving_atom": 94}, {"atoms": "Si3–O4", "group": "OH", "length_ang": 1.675, "bond_order": 0.72, "charge": -0.89, "hydrogen_bonds_accepted": 0, "angle_from_the_leaving_atom": 86}, {"atoms": "Si3–O5", "group": "OH", "length_ang": 1.801, "bond_order": 0.53, "charge": -0.86, "hydrogen_bonds_accepted": 2, "angle_from_the_leaving_atom": 172}, {"atoms": "Si3–O12", "group": "O(P)", "length_ang": 1.712, "bond_order": 0.6, "charge": -0.97, "hydrogen_bonds_accepted": 0, "angle_from_the_leaving_atom": 85}], "other_changing_bonds": [{"atoms": "O6–H27", "length_ang": 1.256, "bond_order": 0.36}, {"atoms": "O13–H27", "length_ang": 1.162, "bond_order": 0.47}]}, {"point": "intermediate 2", "what": "an adduct", "molecules": "Si₂C₂H₁₁PO₇ + 3 H₂O", "free_energy_at_25_C_kJ_per_mol": {"ωB97M-V": 66.9, "PBE0-D3(BJ)": 67.1, "r²SCAN-D4": 63.4, "LC-ωPBE-D3(BJ)": 67.7, "ωB97M-V in C-PCM": 65.7}, "energy_without_thermal_terms_by_ωB97M-V_kJ_per_mol": -10.0, "centre": "Si3", "centre's_charge": 1.76, "centre's_neighbours": [{"atoms": "Si3–O6", "group": "OH(Si), which leaves", "length_ang": 2.006, "bond_order": 0.32, "charge": -0.84, "hydrogen_bonds_accepted": 0}, {"atoms": "Si3–C2", "group": "CH(C)", "length_ang": 1.861, "bond_order": 0.78, "charge": -0.6, "angle_from_the_leaving_atom": 87}, {"atoms": "Si3–O4", "group": "OH", "length_ang": 1.672, "bond_order": 0.71, "charge": -0.89, "hydrogen_bonds_accepted": 1, "angle_from_the_leaving_atom": 85}, {"atoms": "Si3–O5", "group": "OH", "length_ang": 1.661, "bond_order": 0.73, "charge": -0.89, "hydrogen_bonds_accepted": 0, "angle_from_the_leaving_atom": 82}, {"atoms": "Si3–O10", "group": "O(P)", "length_ang": 1.782, "bond_order": 0.53, "charge": -0.98, "hydrogen_bonds_accepted": 0, "angle_from_the_leaving_atom": 175}]}, {"point": "saddle 3", "what": "Between the two ends of its descents, Si3–O6 breaks.", "unstable_mode_per_cm": "57i", "that_mode_mostly_changes": ["Si3–O6"], "free_energy_at_25_C_kJ_per_mol": {"ωB97M-V": 64.9, "PBE0-D3(BJ)": 67.8, "r²SCAN-D4": 64.1, "LC-ωPBE-D3(BJ)": 68.4, "ωB97M-V in C-PCM": 59.9}, "energy_without_thermal_terms_by_ωB97M-V_kJ_per_mol": -5.3, "note": "By ωB97M-V, with the thermal terms, it lies under a neighbouring minimum, and so is no barrier from that side.", "centre": "Si3", "centre's_charge": 1.77, "centre's_neighbours": [{"atoms": "Si3–O6", "group": "OH(Si), which leaves", "length_ang": 2.295, "bond_order": 0.19, "charge": -0.87, "hydrogen_bonds_accepted": 0}, {"atoms": "Si3–C2", "group": "CH(C)", "length_ang": 1.85, "bond_order": 0.79, "charge": -0.6, "angle_from_the_leaving_atom": 83}, {"atoms": "Si3–O4", "group": "OH", "length_ang": 1.652, "bond_order": 0.75, "charge": -0.9, "hydrogen_bonds_accepted": 0, "angle_from_the_leaving_atom": 77}, {"atoms": "Si3–O5", "group": "OH", "length_ang": 1.65, "bond_order": 0.74, "charge": -0.88, "hydrogen_bonds_accepted": 1, "angle_from_the_leaving_atom": 85}, {"atoms": "Si3–O12", "group": "O(P)", "length_ang": 1.729, "bond_order": 0.57, "charge": -0.97, "hydrogen_bonds_accepted": 0, "angle_from_the_leaving_atom": 177}]}, {"point": "the products' complex", "molecules": "SiC₂H₇PO₆ + SiH₄O + 3 H₂O", "free_energy_at_25_C_kJ_per_mol": {"ωB97M-V": 22.8, "PBE0-D3(BJ)": 14.1, "r²SCAN-D4": 14.3, "LC-ωPBE-D3(BJ)": 20.2, "ωB97M-V in C-PCM": 19.9}, "energy_without_thermal_terms_by_ωB97M-V_kJ_per_mol": -44.2, "centre": "Si3", "centre's_charge": 1.85, "centre's_neighbours": [{"atoms": "Si3–O6", "group": "OH(Si), which leaves", "length_ang": 3.383, "bond_order": 0, "charge": -0.91, "hydrogen_bonds_accepted": 1}, {"atoms": "Si3–C2", "group": "CH(C)", "length_ang": 1.837, "bond_order": 0.78, "charge": -0.64}, {"atoms": "Si3–O4", "group": "OH", "length_ang": 1.632, "bond_order": 0.78, "charge": -0.92, "hydrogen_bonds_accepted": 0}, {"atoms": "Si3–O5", "group": "OH", "length_ang": 1.645, "bond_order": 0.74, "charge": -0.88, "hydrogen_bonds_accepted": 1}, {"atoms": "Si3–O12", "group": "O(P)", "length_ang": 1.651, "bond_order": 0.66, "charge": -0.97, "hydrogen_bonds_accepted": 0}]}], "barrier": {"at_25_C_kJ_per_mol": {"ωB97M-V": 85.0, "PBE0-D3(BJ)": 78.8, "r²SCAN-D4": 72.2, "LC-ωPBE-D3(BJ)": 80.7, "ωB97M-V in C-PCM": 83.1}, "range_over_the_methods_kJ_per_mol": 12.8, "that_range_as_percent_of_ωB97M-V's_barrier": 15, "by_ωB97M-V_it_runs": "from the separate reactants to saddle 2", "its_parts_by_ωB97M-V_kJ_per_mol": {"energy_in_a_vacuum": -67.2, "the_continuum": 79.6, "zero_point_energy": 7.6, "thermal_enthalpy": -7.4, "minus_T_times_entropy": 72.4}, "the_same_rise_by_the_structures'_B3LYP-D4_kJ_per_mol": 85.6}, "rates": [{"celsius": 25, "barrier_by_ωB97M-V_kJ_per_mol": 85.0, "log10_of_the_rate_per_second_with_1_mol_per_L_of_etchant": {"ωB97M-V": -2.1, "PBE0-D3(BJ)": -1.0, "r²SCAN-D4": 0.2, "LC-ωPBE-D3(BJ)": -1.3, "ωB97M-V in C-PCM": -1.8}, "log10_of_the_dilute_rate_constant_from_the_separate_reactants_by_ωB97M-V_L_per_mol_s": -2.1}, {"celsius": 80, "barrier_by_ωB97M-V_kJ_per_mol": 98.0, "log10_of_the_rate_per_second_with_1_mol_per_L_of_etchant": {"ωB97M-V": -1.6, "PBE0-D3(BJ)": -0.7, "r²SCAN-D4": 0.3, "LC-ωPBE-D3(BJ)": -1.0, "ωB97M-V in C-PCM": -1.4}}, {"celsius": 160, "barrier_by_ωB97M-V_kJ_per_mol": 116.9, "log10_of_the_rate_per_second_with_1_mol_per_L_of_etchant": {"ωB97M-V": -1.1, "PBE0-D3(BJ)": -0.4, "r²SCAN-D4": 0.4, "LC-ωPBE-D3(BJ)": -0.6, "ωB97M-V in C-PCM": -0.9}}], "another_path": {"mechanism": "associative: the centre takes a new group, and the bond breaks afterwards", "points": ["the reactants' complex", "saddle 1", "intermediate 1", {"point": "saddle 4", "what": "Between the two ends of its descents, H32 moves from O15 to O4.", "unstable_mode_per_cm": "193i", "that_mode_mostly_changes": ["O15–H32", "O4–H32"], "free_energy_at_25_C_kJ_per_mol": {"ωB97M-V": 69.1, "PBE0-D3(BJ)": 63.7, "r²SCAN-D4": 57.6, "LC-ωPBE-D3(BJ)": 65.2, "ωB97M-V in C-PCM": 69.0}, "energy_without_thermal_terms_by_ωB97M-V_kJ_per_mol": 1.7, "centre": "Si3", "centre's_charge": 1.77, "centre's_neighbours": [{"atoms": "Si3–O6", "group": "O(Si), which leaves", "length_ang": 1.724, "bond_order": 0.59, "charge": -1.04, "hydrogen_bonds_accepted": 0}, {"atoms": "Si3–C2", "group": "CH(C)", "length_ang": 1.866, "bond_order": 0.77, "charge": -0.6, "angle_from_the_leaving_atom": 97}, {"atoms": "Si3–O4", "group": "OH₂", "length_ang": 1.754, "bond_order": 0.55, "charge": -0.72, "hydrogen_bonds_accepted": 0, "angle_from_the_leaving_atom": 87}, {"atoms": "Si3–O5", "group": "OH", "length_ang": 1.69, "bond_order": 0.69, "charge": -0.85, "hydrogen_bonds_accepted": 1, "angle_from_the_leaving_atom": 93}, {"atoms": "Si3–O8", "group": "O(P)", "length_ang": 1.836, "bond_order": 0.45, "charge": -0.98, "hydrogen_bonds_accepted": 1, "angle_from_the_leaving_atom": 170}], "other_changing_bonds": [{"atoms": "O4–H32", "length_ang": 1.136, "bond_order": 0.48}, {"atoms": "O15–H32", "length_ang": 1.292, "bond_order": 0.34}]}, {"point": "intermediate 3", "what": "an adduct", "molecules": "Si₂C₂H₁₁PO₇ + 3 H₂O", "free_energy_at_25_C_kJ_per_mol": {"ωB97M-V": 63.0, "PBE0-D3(BJ)": 64.9, "r²SCAN-D4": 61.6, "LC-ωPBE-D3(BJ)": 63.1, "ωB97M-V in C-PCM": 59.6}, "energy_without_thermal_terms_by_ωB97M-V_kJ_per_mol": -7.9, "centre": "Si3", "centre's_charge": 1.75, "centre's_neighbours": [{"atoms": "Si3–O6", "group": "O(Si), which leaves", "length_ang": 1.763, "bond_order": 0.54, "charge": -1.01, "hydrogen_bonds_accepted": 2}, {"atoms": "Si3–C2", "group": "CH(C)", "length_ang": 1.857, "bond_order": 0.79, "charge": -0.59, "angle_from_the_leaving_atom": 96}, {"atoms": "Si3–O4", "group": "OH", "length_ang": 1.664, "bond_order": 0.74, "charge": -0.89, "hydrogen_bonds_accepted": 0, "angle_from_the_leaving_atom": 91}, {"atoms": "Si3–O5", "group": "OH₂", "length_ang": 1.958, "bond_order": 0.38, "charge": -0.71, "hydrogen_bonds_accepted": 0, "angle_from_the_leaving_atom": 173}, {"atoms": "Si3–O12", "group": "O(P)", "length_ang": 1.696, "bond_order": 0.61, "charge": -0.97, "hydrogen_bonds_accepted": 0, "angle_from_the_leaving_atom": 92}], "imaginary_modes_counted_as_real_per_cm": ["72i"]}, {"point": "saddle 5", "what": "Between the two ends of its descents, H27 moves from O13 to O6 and H30 moves from O10 to O13.", "unstable_mode_per_cm": "598i", "that_mode_mostly_changes": ["O13–H27", "O6–H27"], "free_energy_at_25_C_kJ_per_mol": {"ωB97M-V": 85.7, "PBE0-D3(BJ)": 79.8, "r²SCAN-D4": 75.2, "LC-ωPBE-D3(BJ)": 79.7, "ωB97M-V in C-PCM": 89.4}, "energy_without_thermal_terms_by_ωB97M-V_kJ_per_mol": 23.0, "note": "By ωB97M-V, with the thermal terms, it lies under a neighbouring minimum, and so is no barrier from that side.", "centre": "Si3", "centre's_charge": 1.76, "centre's_neighbours": [{"atoms": "Si3–O6", "group": "OH(Si), which leaves", "length_ang": 1.85, "bond_order": 0.44, "charge": -0.91, "hydrogen_bonds_accepted": 0}, {"atoms": "Si3–C2", "group": "CH(C)", "length_ang": 1.857, "bond_order": 0.79, "charge": -0.6, "angle_from_the_leaving_atom": 92}, {"atoms": "Si3–O4", "group": "OH", "length_ang": 1.661, "bond_order": 0.74, "charge": -0.88, "hydrogen_bonds_accepted": 0, "angle_from_the_leaving_atom": 87}, {"atoms": "Si3–O5", "group": "OH₂", "length_ang": 1.883, "bond_order": 0.43, "charge": -0.71, "hydrogen_bonds_accepted": 0, "angle_from_the_leaving_atom": 176}, {"atoms": "Si3–O12", "group": "O(P)", "length_ang": 1.666, "bond_order": 0.66, "charge": -0.98, "hydrogen_bonds_accepted": 0, "angle_from_the_leaving_atom": 91}], "other_changing_bonds": [{"atoms": "O6–H27", "length_ang": 1.198, "bond_order": 0.42}, {"atoms": "O10–H30", "length_ang": 1.566, "bond_order": 0.17}, {"atoms": "O13–H27", "length_ang": 1.218, "bond_order": 0.41}, {"atoms": "O13–H30", "length_ang": 1.022, "bond_order": 0.66}]}, {"point": "intermediate 4", "what": "an adduct", "molecules": "Si₂C₂H₁₁PO₇ + 3 H₂O", "free_energy_at_25_C_kJ_per_mol": {"ωB97M-V": 89.8, "PBE0-D3(BJ)": 83.8, "r²SCAN-D4": 80.5, "LC-ωPBE-D3(BJ)": 85.9, "ωB97M-V in C-PCM": 93.1}, "energy_without_thermal_terms_by_ωB97M-V_kJ_per_mol": 13.6, "centre": "Si3", "centre's_charge": 1.77, "centre's_neighbours": [{"atoms": "Si3–O6", "group": "OH(Si), which leaves", "length_ang": 1.838, "bond_order": 0.44, "charge": -0.85, "hydrogen_bonds_accepted": 0}, {"atoms": "Si3–C2", "group": "CH(C)", "length_ang": 1.852, "bond_order": 0.79, "charge": -0.61, "angle_from_the_leaving_atom": 96}, {"atoms": "Si3–O4", "group": "OH", "length_ang": 1.651, "bond_order": 0.75, "charge": -0.88, "hydrogen_bonds_accepted": 0, "angle_from_the_leaving_atom": 88}, {"atoms": "Si3–O5", "group": "OH₂", "length_ang": 1.986, "bond_order": 0.37, "charge": -0.71, "hydrogen_bonds_accepted": 0, "angle_from_the_leaving_atom": 172}, {"atoms": "Si3–O12", "group": "O(P)", "length_ang": 1.659, "bond_order": 0.68, "charge": -0.98, "hydrogen_bonds_accepted": 0, "angle_from_the_leaving_atom": 89}]}, {"point": "saddle 6", "what": "Between the two ends of its descents, H24 moves from O5 to O8.", "unstable_mode_per_cm": "766i", "that_mode_mostly_changes": ["O8–H24", "O5–H24"], "free_energy_at_25_C_kJ_per_mol": {"ωB97M-V": 83.2, "PBE0-D3(BJ)": 75.4, "r²SCAN-D4": 70.7, "LC-ωPBE-D3(BJ)": 78.0, "ωB97M-V in C-PCM": 80.3}, "energy_without_thermal_terms_by_ωB97M-V_kJ_per_mol": 14.9, "note": "By ωB97M-V, with the thermal terms, it lies under a neighbouring minimum, and so is no barrier from that side.", "centre": "Si3", "centre's_charge": 1.77, "centre's_neighbours": [{"atoms": "Si3–O6", "group": "OH(Si), which leaves", "length_ang": 1.903, "bond_order": 0.39, "charge": -0.84, "hydrogen_bonds_accepted": 0}, {"atoms": "Si3–C2", "group": "CH(C)", "length_ang": 1.856, "bond_order": 0.78, "charge": -0.61, "angle_from_the_leaving_atom": 94}, {"atoms": "Si3–O4", "group": "OH", "length_ang": 1.658, "bond_order": 0.74, "charge": -0.89, "hydrogen_bonds_accepted": 0, "angle_from_the_leaving_atom": 85}, {"atoms": "Si3–O5", "group": "OH₂", "length_ang": 1.846, "bond_order": 0.48, "charge": -0.77, "hydrogen_bonds_accepted": 0, "angle_from_the_leaving_atom": 172}, {"atoms": "Si3–O12", "group": "O(P)", "length_ang": 1.679, "bond_order": 0.65, "charge": -0.98, "hydrogen_bonds_accepted": 0, "angle_from_the_leaving_atom": 85}], "other_changing_bonds": [{"atoms": "O5–H24", "length_ang": 1.188, "bond_order": 0.43}, {"atoms": "O8–H24", "length_ang": 1.233, "bond_order": 0.4}]}, "intermediate 2", "saddle 3", "the products' complex"], "barrier_at_25_C_kJ_per_mol": {"ωB97M-V": 89.8, "PBE0-D3(BJ)": 83.8, "r²SCAN-D4": 80.5, "LC-ωPBE-D3(BJ)": 85.9, "ωB97M-V in C-PCM": 93.1}}, "a_third_path": {"mechanism": "associative: the centre takes a new group, and the bond breaks afterwards", "points": ["the reactants' complex", "saddle 1", "intermediate 1", "saddle 4", "intermediate 3", "saddle 5", "intermediate 4", {"point": "saddle 7", "what": "Between the two ends of its descents, Si3–O6 breaks, H20 moves from O5 to O15 and H31 moves from O15 to O11.", "unstable_mode_per_cm": "599i", "that_mode_mostly_changes": ["O5–H20", "O15–H20"], "free_energy_at_25_C_kJ_per_mol": {"ωB97M-V": 93.7, "PBE0-D3(BJ)": 86.2, "r²SCAN-D4": 80.6, "LC-ωPBE-D3(BJ)": 87.9, "ωB97M-V in C-PCM": 98.0}, "energy_without_thermal_terms_by_ωB97M-V_kJ_per_mol": 23.6, "centre": "Si3", "centre's_charge": 1.77, "centre's_neighbours": [{"atoms": "Si3–O6", "group": "OH(Si), which leaves", "length_ang": 1.977, "bond_order": 0.34, "charge": -0.84, "hydrogen_bonds_accepted": 0}, {"atoms": "Si3–C2", "group": "CH(C)", "length_ang": 1.852, "bond_order": 0.8, "charge": -0.6, "angle_from_the_leaving_atom": 89}, {"atoms": "Si3–O4", "group": "OH", "length_ang": 1.672, "bond_order": 0.7, "charge": -0.86, "hydrogen_bonds_accepted": 1, "angle_from_the_leaving_atom": 83}, {"atoms": "Si3–O5", "group": "OH", "length_ang": 1.792, "bond_order": 0.52, "charge": -0.77, "hydrogen_bonds_accepted": 1, "angle_from_the_leaving_atom": 173}, {"atoms": "Si3–O12", "group": "O(P)", "length_ang": 1.652, "bond_order": 0.68, "charge": -0.98, "hydrogen_bonds_accepted": 0, "angle_from_the_leaving_atom": 87}], "other_changing_bonds": [{"atoms": "O5–H20", "length_ang": 1.218, "bond_order": 0.41}, {"atoms": "O11–H31", "length_ang": 1.535, "bond_order": 0.18}, {"atoms": "O15–H20", "length_ang": 1.198, "bond_order": 0.43}, {"atoms": "O15–H31", "length_ang": 1.03, "bond_order": 0.65}]}, "the products' complex"], "barrier_at_25_C_kJ_per_mol": {"ωB97M-V": 93.7, "PBE0-D3(BJ)": 86.2, "r²SCAN-D4": 80.6, "LC-ωPBE-D3(BJ)": 87.9, "ωB97M-V in C-PCM": 98.0}}, "net_reaction": {"about": "That bond's reaction with the neutral reagent, between separate molecules in the continuum with no explicit water, each at 1 mol/L but for water, which is pure. Against eight measured equilibria, ωB97M-V's net reactions are 28 kJ/mol (109%) too favourable for the four in which HF replaces a borate's OH, and 6 (47%) off on average for the rest.", "smiles": "C=C[Si](O)(O)O[SiH3] + O=P(O)(O)O >> C=C[Si](O)(O)OP(=O)(O)O + O[SiH3]", "free_energy_at_25_C_kJ_per_mol": {"ωB97M-V": 9.6, "PBE0-D3(BJ)": 9.1, "r²SCAN-D4": 9.9, "LC-ωPBE-D3(BJ)": 9.4, "CCSD(T)": 10.6, "ωB97M-V in C-PCM": 8.5}, "energy_without_thermal_terms_by_ωB97M-V_kJ_per_mol": 2.8}, "other_saddles_or_held_points": {"about": "These are the structures' own B3LYP-D4 energies, with no thermal terms, above the reactants' complex. None is on the paths above.", "list": [{"between": ["intermediate 4", "a side reaction's product"], "is_a_saddle": true, "energy_kJ_per_mol": 71.4, "changing_bonds_ang": ["Si–O 1.94", "O–H 1.15", "O–H 1.61", "O–H 1.28"]}, {"between": ["the reactants' complex", "intermediate 2"], "is_a_saddle": true, "energy_kJ_per_mol": 102.8, "changing_bonds_ang": ["Si–O 2.67", "O–H 1.06", "O–H 1.43"]}]}, "starts_in_the_search": 9105, "series": ["Si(OH)₂R–OSiH₃, in which what changes is the group R on the centre", "Si(CH=CH₂)(OH)₂–OSiH₃ with each etchant"], "structures_ang": {"the separate cluster": ["C -1.118 0.999 1.695", "C -0.711 -0.279 1.630", "Si 0.383 -0.947 0.309", "O 1.824 -1.505 0.879", "O -0.372 -2.251 -0.342", "O 0.685 0.202 -0.809", "Si 0.195 1.122 -2.082", "H -1.760 1.365 2.504", "H -0.826 1.739 0.941", "H -1.037 -0.968 2.422", "H 2.472 -0.868 1.216", "H 0.104 -2.807 -0.979", "H 0.325 2.551 -1.716", "H 1.055 0.826 -3.252", "H -1.219 0.820 -2.415"], "the reactants' complex": ["C -1.985 -3.290 -2.239", "C -0.829 -2.613 -2.160", "Si -0.374 -1.496 -0.766", "O 1.051 -2.006 -0.154", "O -0.248 0.082 -1.250", "O -1.545 -1.497 0.369", "Si -3.002 -1.004 0.949", "O -1.266 3.112 2.439", "P -0.283 2.326 1.484", "O 0.078 1.008 2.252", "O -1.179 1.941 0.256", "O 0.886 3.182 1.160", "O 1.971 1.002 -2.311", "O 2.247 -0.200 1.490", "O 3.014 1.926 0.040", "H -2.745 -3.233 -1.451", "H -2.227 -3.934 -3.092", "H -0.110 -2.718 -2.985", "H 1.540 -1.403 0.460", "H 0.597 0.398 -1.697", "H -2.806 -0.240 2.202", "H -3.696 -0.157 -0.051", "H -3.824 -2.206 1.230", "H -2.099 2.659 2.660", "H 0.937 0.534 1.983", "H -0.802 1.222 -0.363", "H 2.448 1.348 -1.517", "H 2.539 0.300 -2.665", "H 2.849 -0.477 2.198", "H 2.712 0.516 0.980", "H 2.305 2.497 0.431", "H 3.844 2.420 0.120"], "saddle 1": ["C 0.760 2.296 1.122", "C -0.453 1.726 1.088", "Si -0.818 -0.095 1.110", "O -1.828 -0.759 -0.051", "O 0.266 -1.131 1.878", "O -1.984 -0.095 2.354", "Si -2.474 0.755 3.660", "O 0.568 -0.251 -0.458", "P 1.723 -1.146 -0.832", "O 2.169 -1.990 0.410", "O 1.342 -2.098 -2.009", "O 3.002 -0.394 -1.285", "O -0.001 1.519 -2.546", "O 2.614 1.209 -3.218", "O -1.166 -2.567 -1.963", "H 0.890 3.381 1.211", "H 1.679 1.702 1.063", "H -1.329 2.387 1.163", "H -2.726 -0.897 0.286", "H -0.024 -1.443 2.749", "H -3.373 -0.102 4.472", "H -1.320 1.170 4.501", "H -3.219 1.976 3.256", "H 0.073 0.912 -1.776", "H 1.516 -1.802 1.162", "H 0.341 -2.355 -2.021", "H 1.639 1.372 -3.105", "H -0.622 1.082 -3.148", "H 2.890 0.234 -2.105", "H 2.708 0.786 -4.086", "H -1.387 -3.449 -1.626", "H -1.454 -1.933 -1.255"], "intermediate 1": ["C 0.655 2.306 0.962", "C -0.525 1.670 1.018", "Si -0.800 -0.169 1.070", "O -1.813 -0.894 -0.054", "O 0.319 -1.151 1.864", "O -1.954 -0.188 2.335", "Si -2.471 0.670 3.622", "O 0.552 -0.303 -0.475", "P 1.720 -1.177 -0.867", "O 2.183 -2.026 0.364", "O 1.347 -2.120 -2.051", "O 2.979 -0.394 -1.319", "O -0.022 1.541 -2.509", "O 2.575 1.233 -3.220", "O -1.138 -2.687 -1.969", "H 0.729 3.397 1.042", "H 1.598 1.764 0.838", "H -1.425 2.286 1.154", "H -2.699 -1.052 0.307", "H 0.032 -1.461 2.736", "H -3.251 1.862 3.196", "H -3.347 -0.197 4.450", "H -1.333 1.135 4.459", "H -0.217 2.407 -2.120", "H 1.549 -1.830 1.132", "H 0.356 -2.417 -2.049", "H 1.611 1.431 -3.068", "H 0.066 0.937 -1.739", "H 2.854 0.247 -2.130", "H 2.622 0.815 -4.094", "H -1.318 -3.575 -1.623", "H -1.436 -2.059 -1.260"], "saddle 2": ["C 2.579 -0.502 -1.148", "C 2.214 0.216 -0.074", "Si 0.534 0.959 0.271", "O 0.272 2.609 0.139", "O 0.811 1.037 2.049", "O -0.001 0.858 -1.489", "Si 0.195 2.031 -2.654", "O -1.539 0.392 2.895", "P -1.629 -0.680 1.737", "O -3.031 -0.953 1.342", "O -0.941 -2.003 2.239", "O -0.757 -0.123 0.573", "O -0.973 -1.217 -2.260", "O -3.362 -1.353 -1.320", "O 1.506 -1.461 2.980", "H 3.582 -0.936 -1.238", "H 1.896 -0.694 -1.981", "H 2.967 0.344 0.715", "H 0.416 3.130 0.941", "H 1.447 -0.516 2.693", "H 0.068 1.332 -3.956", "H -0.854 3.072 -2.568", "H 1.536 2.650 -2.560", "H -0.633 0.829 2.845", "H -3.303 -1.240 -0.337", "H -0.453 -1.967 -1.924", "H -0.499 -0.233 -1.864", "H 1.454 1.693 2.354", "H -3.782 -2.216 -1.460", "H -1.921 -1.311 -1.880", "H 0.025 -1.888 2.536", "H 2.177 -1.860 2.405"], "intermediate 2": ["C -1.251 -2.205 0.711", "C -0.549 -1.099 1.000", "Si 0.898 -0.464 0.017", "O 0.761 1.047 -0.684", "O 2.411 -1.127 0.195", "O 1.448 0.544 1.662", "Si 2.963 0.551 2.395", "O 0.239 -2.198 -3.828", "P -0.165 -1.058 -2.801", "O 0.561 -1.385 -1.471", "O 0.139 0.329 -3.262", "O -1.689 -1.374 -2.664", "O -1.633 2.140 0.057", "O -0.421 2.090 2.546", "O -3.127 0.198 -1.223", "H -1.032 -2.820 -0.167", "H -2.076 -2.545 1.348", "H -0.832 -0.549 1.905", "H 0.625 1.020 -1.659", "H 2.678 -1.746 -0.499", "H 2.847 1.539 3.493", "H 4.000 0.987 1.438", "H 3.273 -0.780 2.953", "H 1.177 -2.199 -4.086", "H 0.738 1.179 2.036", "H -2.232 -0.728 -2.079", "H -1.804 3.018 -0.316", "H -0.742 1.874 -0.278", "H -0.100 2.972 2.789", "H -0.974 2.225 1.739", "H -3.519 -0.337 -0.516", "H -2.611 0.901 -0.753"], "saddle 3": ["C -0.364 1.357 3.008", "C 0.386 1.030 1.944", "Si -0.169 -0.148 0.629", "O 0.121 -1.765 0.802", "O -0.274 0.429 -0.913", "O 2.081 -0.298 0.203", "Si 2.796 -1.701 -0.345", "O -3.935 -0.838 2.211", "P -3.029 -1.165 0.953", "O -3.940 -0.848 -0.281", "O -2.549 -2.567 1.058", "O -1.872 -0.130 0.927", "O 3.189 2.002 -0.474", "O 1.675 1.274 -2.655", "O -2.590 0.031 -2.282", "H -1.368 0.947 3.160", "H -0.001 2.047 3.778", "H 1.382 1.478 1.863", "H -0.691 -2.306 0.913", "H 0.513 0.651 -1.461", "H 2.949 -2.669 0.762", "H 4.139 -1.329 -0.859", "H 2.008 -2.299 -1.446", "H -4.348 0.044 2.210", "H 2.138 0.599 -3.177", "H 2.799 2.743 0.016", "H 2.547 0.572 0.028", "H -2.431 -0.652 -2.953", "H 1.278 1.870 -3.311", "H 2.701 1.971 -1.329", "H -1.706 0.196 -1.861", "H -3.435 -0.525 -1.118"], "the products' complex": ["C 2.277 -0.769 -0.735", "C 1.876 0.418 -1.218", "Si 0.273 1.214 -0.805", "O 0.459 2.688 -0.131", "O -0.748 1.355 -2.087", "O 1.771 1.956 2.135", "Si 3.369 1.515 2.198", "O -0.067 0.141 2.700", "P -0.887 -0.416 1.594", "O -2.406 -0.172 1.864", "O -0.640 -1.944 1.390", "O -0.598 0.230 0.194", "O -2.392 -0.895 -2.227", "O -3.994 -0.884 -0.019", "O -0.879 -2.816 -0.997", "H 3.252 -1.198 -0.994", "H 1.653 -1.362 -0.059", "H 2.554 0.964 -1.888", "H 0.987 2.663 0.705", "H -1.403 -2.149 -1.508", "H 3.992 2.010 3.452", "H 3.504 0.040 2.140", "H 4.049 2.141 1.040", "H -1.867 -0.067 -2.310", "H -4.720 -0.250 -0.131", "H -3.481 -0.853 -0.866", "H 1.089 1.289 2.431", "H -0.457 1.792 -2.902", "H -3.053 -0.455 1.116", "H -2.768 -1.067 -3.104", "H -0.745 -2.303 0.427", "H 0.001 -2.814 -1.405"], "saddle 4": ["C 0.665 2.325 0.802", "C -0.424 1.626 1.159", "Si -0.641 -0.225 1.071", "O -1.701 -0.896 -0.154", "O 0.312 -1.273 1.993", "O -1.972 -0.319 2.162", "Si -2.723 0.395 3.417", "O 0.632 -0.364 -0.246", "P 1.816 -1.247 -0.700", "O 2.229 -2.145 0.528", "O 1.489 -2.044 -1.924", "O 3.072 -0.327 -0.914", "O 0.053 1.291 -2.527", "O 2.756 1.261 -2.942", "O -1.110 -1.875 -2.296", "H 0.729 3.409 0.953", "H 1.538 1.845 0.349", "H -1.249 2.195 1.608", "H -2.614 -1.074 0.125", "H -0.097 -1.589 2.811", "H -3.480 1.599 2.981", "H -3.679 -0.568 4.020", "H -1.752 0.816 4.464", "H 0.121 0.766 -1.704", "H 1.593 -1.969 1.289", "H -0.114 -2.017 -2.245", "H 3.007 0.299 -1.716", "H -0.399 0.703 -3.152", "H 1.771 1.367 -2.888", "H 3.120 2.147 -2.787", "H -1.511 -2.756 -2.380", "H -1.437 -1.357 -1.158"], "intermediate 3": ["C 1.935 -1.311 -1.713", "C 1.241 -0.173 -1.556", "Si 0.246 0.337 -0.073", "O 0.560 1.741 0.763", "O 1.486 -0.617 1.104", "O -1.036 1.124 -0.992", "Si -1.047 2.599 -1.741", "O -2.862 0.612 1.050", "P -2.285 -0.863 1.155", "O -3.103 -1.777 0.178", "O -2.341 -1.359 2.547", "O -0.845 -0.791 0.571", "O -2.610 -0.875 -2.225", "O 3.974 0.296 1.275", "O 0.345 -1.177 3.455", "H 2.434 -1.553 -2.658", "H 2.028 -2.050 -0.912", "H 1.186 0.503 -2.420", "H 1.249 1.705 1.442", "H 1.128 -0.835 2.015", "H -1.953 2.503 -2.911", "H -1.557 3.646 -0.822", "H 0.312 2.973 -2.201", "H -2.491 1.076 0.263", "H 4.585 -0.198 0.704", "H -2.056 -1.475 -2.748", "H -2.011 -0.142 -1.955", "H 2.427 -0.289 1.180", "H 4.014 1.208 0.943", "H -2.978 -1.515 -0.797", "H -0.607 -1.300 3.239", "H 0.629 -2.020 3.841"], "saddle 5": ["C 2.085 -1.414 -1.611", "C 1.317 -0.314 -1.584", "Si 0.259 0.258 -0.168", "O 0.427 1.790 0.451", "O 1.441 -0.460 1.110", "O -1.004 0.962 -1.322", "Si -1.181 2.562 -1.786", "O -2.687 0.585 1.559", "P -2.277 -0.924 1.170", "O -3.258 -1.476 0.167", "O -2.094 -1.650 2.466", "O -0.870 -0.797 0.454", "O -2.571 -0.663 -2.177", "O 3.910 0.457 1.219", "O 0.409 -1.206 3.385", "H 2.639 -1.708 -2.509", "H 2.185 -2.073 -0.743", "H 1.256 0.285 -2.501", "H 1.070 1.913 1.163", "H 1.085 -0.738 2.018", "H -2.098 2.532 -2.949", "H -1.785 3.368 -0.705", "H 0.126 3.124 -2.192", "H -3.049 1.101 0.819", "H 4.519 -0.110 1.720", "H -2.115 -1.365 -2.672", "H -1.755 0.158 -1.797", "H 2.385 -0.130 1.179", "H 4.277 0.477 0.320", "H -2.911 -1.079 -1.307", "H -0.525 -1.425 3.120", "H 0.792 -2.039 3.702"], "intermediate 4": ["C 2.567 -0.766 -0.756", "C 2.391 0.131 0.227", "Si 0.851 1.124 0.494", "O 0.830 2.759 0.264", "O 1.361 1.475 2.382", "O 0.198 0.955 -1.216", "Si 0.488 2.001 -2.525", "O -0.366 0.036 3.557", "P -0.911 -0.590 2.295", "O -2.387 -0.824 2.202", "O -0.082 -1.923 2.058", "O -0.505 0.356 1.063", "O -1.373 -0.919 -1.638", "O -3.534 -0.548 -0.206", "O -0.424 -3.106 -0.250", "H 3.488 -1.354 -0.836", "H 1.804 -0.960 -1.515", "H 3.209 0.251 0.950", "H 1.151 3.306 0.995", "H -0.769 -2.386 -0.829", "H 0.151 1.197 -3.719", "H -0.386 3.186 -2.433", "H 1.916 2.367 -2.511", "H 0.767 0.951 3.033", "H -3.890 0.352 -0.265", "H -2.244 -0.746 -1.154", "H -0.472 0.143 -1.396", "H 2.286 1.354 2.650", "H -3.148 -0.620 0.710", "H -1.587 -1.026 -2.579", "H -0.256 -2.399 1.184", "H -1.125 -3.777 -0.234"], "saddle 6": ["C 2.587 -0.749 -0.773", "C 2.433 0.157 0.204", "Si 0.899 1.141 0.558", "O 0.826 2.771 0.261", "O 1.322 1.420 2.334", "O 0.226 0.966 -1.213", "Si 0.516 2.009 -2.515", "O -0.286 0.081 3.501", "P -0.907 -0.583 2.263", "O -2.388 -0.751 2.267", "O -0.130 -1.944 2.074", "O -0.490 0.319 1.021", "O -1.383 -0.946 -1.632", "O -3.564 -0.554 -0.176", "O -0.430 -3.104 -0.227", "H 3.511 -1.330 -0.877", "H 1.802 -0.959 -1.506", "H 3.272 0.289 0.900", "H 1.127 3.339 0.985", "H -0.778 -2.385 -0.811", "H 0.203 1.207 -3.719", "H -0.370 3.187 -2.442", "H 1.939 2.393 -2.490", "H 0.612 0.799 3.056", "H -3.935 0.338 -0.257", "H -2.245 -0.766 -1.148", "H -0.425 0.174 -1.382", "H 2.251 1.354 2.606", "H -3.185 -0.597 0.740", "H -1.607 -1.066 -2.568", "H -0.286 -2.424 1.191", "H -1.119 -3.786 -0.225"], "saddle 7": ["C 2.841 -1.186 -1.681", "C 1.957 -0.177 -1.624", "Si 0.843 0.164 -0.185", "O 0.737 1.714 0.434", "O 1.925 -0.454 1.103", "O -0.517 0.836 -1.454", "Si -0.939 2.432 -1.787", "O -2.541 -0.051 0.908", "P -1.687 -1.392 0.836", "O -2.363 -2.284 -0.164", "O -1.441 -1.940 2.223", "O -0.269 -0.976 0.254", "O -1.860 -1.052 -2.524", "O -1.428 1.921 2.260", "O 0.935 -1.467 3.058", "H 3.448 -1.371 -2.575", "H 2.989 -1.875 -0.844", "H 1.851 0.465 -2.507", "H 1.437 1.965 1.056", "H 1.467 -0.967 2.108", "H -1.833 2.359 -2.965", "H -1.657 3.033 -0.646", "H 0.281 3.197 -2.113", "H -2.166 0.670 1.499", "H -1.082 1.653 3.126", "H -1.304 -1.616 -3.084", "H -1.044 0.084 -1.930", "H 2.804 -0.067 1.232", "H -0.639 1.994 1.682", "H -2.095 -1.607 -1.730", "H -0.028 -1.698 2.772", "H 1.379 -2.307 3.264"]}, "run_times": ["search by a learned potential (OrbMol-v2) plus a model of solvation (32 atoms): 593 s on 32 vCPUs (AMD EPYC).", "convergence of saddles, with the descents to their ends, by B3LYP-D4 in C-PCM water, in PySCF, 7 runs (32 atoms): 698 to 2,192 s each on 16 vCPUs (AMD EPYC).", "relaxation of the lowest candidates by B3LYP-D4 in C-PCM water, in PySCF, 8 runs (32 atoms): 200 to 1,642 s each on 16 vCPUs (AMD EPYC, Intel Xeon).", "vibrations by B3LYP-D4 in C-PCM water, in PySCF, 13 runs (32 atoms): 791 to 1,644 s each on 32 vCPUs (AMD EPYC, Intel Xeon).", "def2-TZVPD single points in PySCF, in four functionals in SMD water, and in ωB97M-V also in C-PCM and a vacuum, 14 runs (32 atoms): 914 to 1,235 s each on 8 vCPUs (AMD EPYC, Intel Xeon).", "search by a learned potential (OrbMol-v2) plus a model of solvation, 3 runs (15 to 17 atoms): 141 to 428 s each on 16 vCPUs (AMD EPYC, Intel Xeon).", "relaxation of the lowest candidates by B3LYP-D4 in C-PCM water, in PySCF, 4 runs (6 to 17 atoms): 17 to 276 s each on 4 vCPUs (AMD EPYC).", "vibrations by B3LYP-D4 in C-PCM water, in PySCF, 3 runs (15 to 17 atoms): 150 to 212 s each on 16 vCPUs (AMD EPYC, Intel Xeon).", "search by a learned potential (OrbMol-v2) plus a model of solvation, 2 runs (6 to 8 atoms): 18 to 161 s each on 4 vCPUs (AMD EPYC).", "vibrations by B3LYP-D4 in C-PCM water, in PySCF, 2 runs (6 to 8 atoms): 21 to 79 s each on 4 vCPUs (AMD EPYC).", "relaxation of the lowest candidates by B3LYP-D4 in C-PCM water, in PySCF (17 atoms): 317 s on 8 vCPUs (AMD EPYC).", "def2-TZVPD single points in PySCF, in four functionals in SMD water, and in ωB97M-V also in C-PCM and a vacuum, 5 runs (6 to 17 atoms): 39 to 359 s each on 4 vCPUs (AMD EPYC, Intel Xeon)."]}